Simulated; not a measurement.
{"formula": "MgBe2Te3", "space_group": "Cc", "property": "Pockels effect", "method": {"name": "r²SCAN perturbation theory for χ⁽²⁾, the Raman tensors and the Born charges, and r²SCAN+rVV10 finite displacements for the vibrations at Γ, in a clamped cell at 0 K and at low optical frequency", "program": "The DFT code for χ⁽²⁾, the Raman tensors and the refractive indices for the vibrations, the Born charges and the clamped permittivity for the crystal's structure, with our own scripts for combining those by Veithen, Gonze and Ghosez's formula", "known_error": "In our tests on ten bulk crystals with gaps over 1.5 eV in r²SCAN, a main entry was typically 16% from the measured one and 0.6 to 1.3 times it, but three or four times off against films of AlN and GaN, and other entries were rougher."}, "notes": ["r is in Voigt's notation, with x along a, y along b and z normal to both. Symmetry gives the entries that aren't listed, and all change sign in the inverted crystal.", "Each largest value is over all polarisations of the light and directions of the field. The field's sense, which isn't given, is the one that makes r positive, and its parts' signs follow that.", "A field E changes the refractive index n by −n³rE/2.", "The electrons' and the ions' parts are given for the six largest entries only.", "The values leave out spin–orbit coupling.", "The remaining notes are on the crystal's structure and ground state.", "The gap in r²SCAN+rVV10 is typically 20 to 30% too narrow, by our tests.", "With spin–orbit coupling a gap in r²SCAN+rVV10 is usually too narrow, so it needn't be nearer the real one than the gap without."], "structure": {"cell": {"a": 7.219, "b": 12.614, "c": 7.152, "beta": 108.58}, "sites": [["Mg", "4a", 0, 0.0862, 0], ["Be", "4a", 0.0011, 0.4165, 0.9937], ["Be", "4a", 0.497, 0.2427, 0.9929], ["Te", "4a", 0.3554, 0.3986, 0.0976], ["Te", "4a", 0.3602, 0.233, 0.6262], ["Te", "4a", 0.4034, 0.08, 0.1295]], "relaxed_in": "r²SCAN+rVV10", "starting_structure": "a calculated one from the Alexandria database"}, "values": {"largest_r_pm_per_V": 0.47, "largest_n3r_pm_per_V": 7.47, "largest_n3r_over_the_permittivity_along_the_field_pm_per_V": 0.91, "of_the_largest_r": {"light_polarised": "at θ = 70° from z and φ = 121° from x", "field": "at θ = 53° from z and φ = 119° from x", "electrons_part_pm_per_V": 1.12, "ions_part_pm_per_V": -0.65, "clamped_permittivity_along_the_field": 8.17, "vibrations_that_give_most": [{"frequency_cm-1": 416, "part_pm_per_V": -0.25, "kinetic_energy": "94% on Be"}, {"frequency_cm-1": 431, "part_pm_per_V": -0.2, "kinetic_energy": "96% on Be"}]}, "r_pm_per_V": {"r23": -0.31, "r62": 0.29, "r21": 0.27, "r13": -0.25, "r11": -0.25, "r51": -0.22, "r42": -0.19, "r53": 0.07, "r31": -0.06, "r33": -0.01}, "electrons_parts_pm_per_V": {"r23": -0.59, "r62": 0.82, "r21": 0.82, "r13": -0.59, "r11": -0.89, "r51": -0.58}, "ions_parts_pm_per_V": {"r23": 0.27, "r62": -0.54, "r21": -0.55, "r13": 0.33, "r11": 0.64, "r51": 0.36}, "refractive_indices_for_light_polarised": {"at θ = 38° from z and φ = 180° from x": 2.502, "along b": 2.508, "at θ = 52° from z and φ = 0° from x": 2.512}}, "ground_state": {"method": "r²SCAN+rVV10", "program": "dft", "energy_above_hull_meV_per_atom": 45, "magnetic_order": "none"}, "notes_on_the_results": {"notes": ["The electrons' response keeps r²SCAN's own gap, which is about 2.4 eV on its k-mesh, though a mesh can miss the band edges. The cell is clamped, as above its acoustic resonances, so the part that a piezoelectric strain adds is left out.", "The product n³r is largest for about the same light and field as r.", "The ratio of n³r to the clamped permittivity along the field is largest for about the same light and field as r.", "The structure was relaxed with older ones. The vibrations and the Born charges have the older ones too."]}, "run_times": {"this_property": ["r²SCAN+rVV10 finite-difference Γ-point phonons with their ground state (12 atoms, 60 k-points): 3.5 min on 16 vCPUs (AMD EPYC).", "r²SCAN DFPT permittivity and Born charges with their ground state (12 atoms, 60 k-points, further k-points of its own for the field's response): 4 s on one H100 GPU.", "r²SCAN DFPT Raman tensors and χ⁽²⁾ with their ground state (12 atoms, 4×4×4 k-mesh, further k-points of its own for the field's response): 5.2 min on 16 vCPUs (Intel Xeon).", "Together these used 2.3 vCPU-hours and 4 s of an H100."]}}